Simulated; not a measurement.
{"series": "on Ge(100)-(2×1), with one H on each dimer atom: TiL₄ swaps L for the hydrogen of Ge–H", "what_changes": "the ligand L", "about": "These values are gathered from the members' own records, and the series may have further members that aren't given here. A pair of members is compared in the methods that have both. The methods disagree on it if two put it in opposite orders, each by more than any stated margin, and it's otherwise too close to tell if one is within that margin. Signs are counted likewise. A percentage is null where the mean size is within the margin. Agreement between methods doesn't show that they're right.", "quantities": [{"quantity": "the barrier from the lowest earlier minimum on the surface to the saddle, in eV", "methods_and_checks": [{"for": ["Cl"], "about": "Plane-wave PAW DFT on slabs in the DFT code, with no zero-point terms. A learned potential proposed the structures, r²SCAN+rVV10 converged them, and any other method is a single point on those. This sort of step hasn't been checked against measurements. Where 17 of our saddles' energies from the gas were set against experiments, mostly for small molecules on silicon and metals, r²SCAN+rVV10 was off by 0.38 eV on average (70% of their mean size), and too low in 16. On the same structures the error was 0.30 eV (55%) in rev-vdW-DF2, 0.28 eV (51%) in RPBE. RPBE has no dispersion term, so can put a state that dispersion binds, as it does a large adsorbed molecule, far too high. The methods' agreement is therefore also counted without it. A value “on a cluster” is a hybrid's on the slab, corrected to the named method on a cluster that is cut from it, and so isn't independent of that hybrid's."}, {"for": ["NMe₂", "OiPr"], "about": "Plane-wave PAW DFT on slabs in the DFT code, with no zero-point terms. A learned potential proposed the structures, r²SCAN+rVV10 converged them, and any other method is a single point on those. This sort of step hasn't been checked against measurements. Where 17 of our saddles' energies from the gas were set against experiments, mostly for small molecules on silicon and metals, r²SCAN+rVV10 was off by 0.38 eV on average (70% of their mean size), and too low in 16. On the same structures the error was 0.30 eV (55%) in rev-vdW-DF2, 0.28 eV (51%) in RPBE. RPBE has no dispersion term, so can put a state that dispersion binds, as it does a large adsorbed molecule, far too high. The methods' agreement is therefore also counted without it."}], "members": [{"member": "Cl", "r²SCAN+rVV10": 1.12, "HSE06-D3(BJ)": 1.07, "rev-vdW-DF2": 1.01, "RPBE": 0.96, "ωB97M-V on a cluster": 1.15}, {"member": "NMe₂", "note": "Its own record lists a doubt.", "r²SCAN+rVV10": 0.95, "HSE06-D3(BJ)": 1.01, "rev-vdW-DF2": 0.98, "RPBE": 1.74, "ωB97M-V": 1.13}, {"member": "OiPr", "note": "Its own record lists a doubt.", "r²SCAN+rVV10": 1.27, "HSE06-D3(BJ)": 1.31, "rev-vdW-DF2": 1.25, "RPBE": 1.88, "ωB97M-V": 1.33}], "agreement": {"margin": 0.03, "all methods but RPBE and ωB97M-V on a cluster": {"on_each_member's_sign": {"agree": 3, "disagree": 0}, "on_each_pair's_order": {"agree": 2, "disagree": 0, "too_close_to_tell": 1}}, "all methods": {"on_each_member's_sign": {"agree": 3, "disagree": 0}, "on_each_pair's_order": {"agree": 2, "disagree": 1}}, "HSE06-D3(BJ) against r²SCAN+rVV10": {"on_each_member's_sign": {"agree": 3, "disagree": 0}, "on_each_pair's_order": {"agree": 3, "disagree": 0}, "mean_difference": 0.0167, "mean_absolute_difference_as_percent_of_the_mean_size": 4.5, "mean_absolute_difference_in_changes_between_members_as_percent_of_their_mean_size": 34.4}, "rev-vdW-DF2 against r²SCAN+rVV10": {"on_each_member's_sign": {"agree": 3, "disagree": 0}, "on_each_pair's_order": {"agree": 2, "disagree": 0, "too_close_to_tell": 1}, "mean_difference": -0.0333, "mean_absolute_difference_as_percent_of_the_mean_size": 4.8, "mean_absolute_difference_in_changes_between_members_as_percent_of_their_mean_size": 43.8}, "ωB97M-V against r²SCAN+rVV10": {"on_each_member's_sign": {"agree": 2, "disagree": 0}, "on_each_pair's_order": {"agree": 1, "disagree": 0}, "mean_difference": 0.12, "mean_absolute_difference_as_percent_of_the_mean_size": 10.8, "mean_absolute_difference_in_changes_between_members_as_percent_of_their_mean_size": 37.5}, "RPBE against r²SCAN+rVV10": {"on_each_member's_sign": {"agree": 3, "disagree": 0}, "on_each_pair's_order": {"agree": 2, "disagree": 1}, "mean_difference": 0.413, "mean_absolute_difference_as_percent_of_the_mean_size": 46.7, "mean_absolute_difference_in_changes_between_members_as_percent_of_their_mean_size": 296.9}}}, {"quantity": "the largest rise on the whole way from the reactants to the products, any desorption included, in eV", "methods_and_checks": [{"for": ["Cl"], "about": "Plane-wave PAW DFT on slabs in the DFT code, with no zero-point terms. A learned potential proposed the structures, r²SCAN+rVV10 converged them, and any other method is a single point on those. This sort of step hasn't been checked against measurements. Where 17 of our saddles' energies from the gas were set against experiments, mostly for small molecules on silicon and metals, r²SCAN+rVV10 was off by 0.38 eV on average (70% of their mean size), and too low in 16. On the same structures the error was 0.30 eV (55%) in rev-vdW-DF2, 0.28 eV (51%) in RPBE. RPBE has no dispersion term, so can put a state that dispersion binds, as it does a large adsorbed molecule, far too high. The methods' agreement is therefore also counted without it. A value “on a cluster” is a hybrid's on the slab, corrected to the named method on a cluster that is cut from it, and so isn't independent of that hybrid's."}, {"for": ["NMe₂", "OiPr"], "about": "Plane-wave PAW DFT on slabs in the DFT code, with no zero-point terms. A learned potential proposed the structures, r²SCAN+rVV10 converged them, and any other method is a single point on those. This sort of step hasn't been checked against measurements. Where 17 of our saddles' energies from the gas were set against experiments, mostly for small molecules on silicon and metals, r²SCAN+rVV10 was off by 0.38 eV on average (70% of their mean size), and too low in 16. On the same structures the error was 0.30 eV (55%) in rev-vdW-DF2, 0.28 eV (51%) in RPBE. RPBE has no dispersion term, so can put a state that dispersion binds, as it does a large adsorbed molecule, far too high. The methods' agreement is therefore also counted without it."}], "members": [{"member": "Cl", "r²SCAN+rVV10": 1.6, "HSE06-D3(BJ)": 1.64, "rev-vdW-DF2": 1.45, "RPBE": 1.47, "ωB97M-V on a cluster": 1.49}, {"member": "NMe₂", "note": "Its own record lists a doubt.", "r²SCAN+rVV10": 1.5, "HSE06-D3(BJ)": 1.62, "rev-vdW-DF2": 1.42, "RPBE": 2.36, "ωB97M-V": 1.5}, {"member": "OiPr", "note": "Its own record lists a doubt.", "r²SCAN+rVV10": 2.13, "HSE06-D3(BJ)": 2.23, "rev-vdW-DF2": 1.96, "RPBE": 2.4, "ωB97M-V": 2.16}], "agreement": {"margin": 0.03, "all methods but RPBE and ωB97M-V on a cluster": {"on_each_member's_sign": {"agree": 3, "disagree": 0}, "on_each_pair's_order": {"agree": 2, "disagree": 0, "too_close_to_tell": 1}}, "all methods": {"on_each_member's_sign": {"agree": 3, "disagree": 0}, "on_each_pair's_order": {"agree": 2, "disagree": 1}}, "HSE06-D3(BJ) against r²SCAN+rVV10": {"on_each_member's_sign": {"agree": 3, "disagree": 0}, "on_each_pair's_order": {"agree": 2, "disagree": 0, "too_close_to_tell": 1}, "mean_difference": 0.0867, "mean_absolute_difference_as_percent_of_the_mean_size": 5.0, "mean_absolute_difference_in_changes_between_members_as_percent_of_their_mean_size": 12.7}, "rev-vdW-DF2 against r²SCAN+rVV10": {"on_each_member's_sign": {"agree": 3, "disagree": 0}, "on_each_pair's_order": {"agree": 2, "disagree": 0, "too_close_to_tell": 1}, "mean_difference": -0.133, "mean_absolute_difference_as_percent_of_the_mean_size": 7.6, "mean_absolute_difference_in_changes_between_members_as_percent_of_their_mean_size": 14.3}, "ωB97M-V against r²SCAN+rVV10": {"on_each_member's_sign": {"agree": 2, "disagree": 0}, "on_each_pair's_order": {"agree": 1, "disagree": 0}, "mean_difference": 0.015, "mean_absolute_difference_as_percent_of_the_mean_size": 0.8, "mean_absolute_difference_in_changes_between_members_as_percent_of_their_mean_size": 4.8}, "RPBE against r²SCAN+rVV10": {"on_each_member's_sign": {"agree": 3, "disagree": 0}, "on_each_pair's_order": {"agree": 2, "disagree": 1}, "mean_difference": 0.333, "mean_absolute_difference_as_percent_of_the_mean_size": 24.1, "mean_absolute_difference_in_changes_between_members_as_percent_of_their_mean_size": 157.1}}}, {"quantity": "the saddle's energy from the gas, in eV", "methods_and_checks": [{"for": ["Cl"], "about": "Plane-wave PAW DFT on slabs in the DFT code, with no zero-point terms. A learned potential proposed the structures, r²SCAN+rVV10 converged them, and any other method is a single point on those. This sort of step hasn't been checked against measurements. Where 17 of our saddles' energies from the gas were set against experiments, mostly for small molecules on silicon and metals, r²SCAN+rVV10 was off by 0.38 eV on average (70% of their mean size), and too low in 16. On the same structures the error was 0.30 eV (55%) in rev-vdW-DF2, 0.28 eV (51%) in RPBE. RPBE has no dispersion term, so can put a state that dispersion binds, as it does a large adsorbed molecule, far too high. The methods' agreement is therefore also counted without it. A value “on a cluster” is a hybrid's on the slab, corrected to the named method on a cluster that is cut from it, and so isn't independent of that hybrid's."}, {"for": ["NMe₂", "OiPr"], "about": "Plane-wave PAW DFT on slabs in the DFT code, with no zero-point terms. A learned potential proposed the structures, r²SCAN+rVV10 converged them, and any other method is a single point on those. This sort of step hasn't been checked against measurements. Where 17 of our saddles' energies from the gas were set against experiments, mostly for small molecules on silicon and metals, r²SCAN+rVV10 was off by 0.38 eV on average (70% of their mean size), and too low in 16. On the same structures the error was 0.30 eV (55%) in rev-vdW-DF2, 0.28 eV (51%) in RPBE. RPBE has no dispersion term, so can put a state that dispersion binds, as it does a large adsorbed molecule, far too high. The methods' agreement is therefore also counted without it."}], "members": [{"member": "Cl", "r²SCAN+rVV10": 0.7, "HSE06-D3(BJ)": 0.43, "rev-vdW-DF2": 0.66, "RPBE": 1.47, "ωB97M-V on a cluster": 0.55}, {"member": "NMe₂", "note": "Its own record lists a doubt.", "r²SCAN+rVV10": 0.3, "HSE06-D3(BJ)": 0.18, "rev-vdW-DF2": 0.41, "RPBE": 2.36, "ωB97M-V": 0.37}, {"member": "OiPr", "note": "Its own record lists a doubt.", "r²SCAN+rVV10": 0.49, "HSE06-D3(BJ)": 0.33, "rev-vdW-DF2": 0.53, "RPBE": 2.39, "ωB97M-V": 0.4}], "agreement": {"margin": 0.03, "all methods but RPBE and ωB97M-V on a cluster": {"on_each_member's_sign": {"agree": 3, "disagree": 0}, "on_each_pair's_order": {"agree": 2, "disagree": 0, "too_close_to_tell": 1}}, "all methods": {"on_each_member's_sign": {"agree": 3, "disagree": 0}, "on_each_pair's_order": {"agree": 0, "disagree": 2, "too_close_to_tell": 1}}, "HSE06-D3(BJ) against r²SCAN+rVV10": {"on_each_member's_sign": {"agree": 3, "disagree": 0}, "on_each_pair's_order": {"agree": 3, "disagree": 0}, "mean_difference": -0.183, "mean_absolute_difference_as_percent_of_the_mean_size": 36.9, "mean_absolute_difference_in_changes_between_members_as_percent_of_their_mean_size": 37.5}, "rev-vdW-DF2 against r²SCAN+rVV10": {"on_each_member's_sign": {"agree": 3, "disagree": 0}, "on_each_pair's_order": {"agree": 3, "disagree": 0}, "mean_difference": 0.0367, "mean_absolute_difference_as_percent_of_the_mean_size": 12.8, "mean_absolute_difference_in_changes_between_members_as_percent_of_their_mean_size": 37.5}, "ωB97M-V against r²SCAN+rVV10": {"on_each_member's_sign": {"agree": 2, "disagree": 0}, "on_each_pair's_order": {"agree": 0, "disagree": 0, "too_close_to_tell": 1}, "mean_difference": -0.01, "mean_absolute_difference_as_percent_of_the_mean_size": 20.3, "mean_absolute_difference_in_changes_between_members_as_percent_of_their_mean_size": 84.2}, "RPBE against r²SCAN+rVV10": {"on_each_member's_sign": {"agree": 3, "disagree": 0}, "on_each_pair's_order": {"agree": 0, "disagree": 2, "too_close_to_tell": 1}, "mean_difference": 1.58, "mean_absolute_difference_as_percent_of_the_mean_size": 317.4, "mean_absolute_difference_in_changes_between_members_as_percent_of_their_mean_size": 322.5}}}, {"quantity": "the adsorption energy, in eV", "methods_and_checks": [{"for": ["Cl"], "about": "Plane-wave PAW DFT on slabs in the DFT code, with no zero-point terms. A learned potential proposed the structures, r²SCAN+rVV10 converged them, and any other method is a single point on those. This sort of step hasn't been checked against measurements. Where 17 of our saddles' energies from the gas were set against experiments, mostly for small molecules on silicon and metals, r²SCAN+rVV10 was off by 0.38 eV on average (70% of their mean size), and too low in 16. On the same structures the error was 0.30 eV (55%) in rev-vdW-DF2, 0.28 eV (51%) in RPBE. RPBE has no dispersion term, so can put a state that dispersion binds, as it does a large adsorbed molecule, far too high. The methods' agreement is therefore also counted without it. A value “on a cluster” is a hybrid's on the slab, corrected to the named method on a cluster that is cut from it, and so isn't independent of that hybrid's."}, {"for": ["NMe₂", "OiPr"], "about": "Plane-wave PAW DFT on slabs in the DFT code, with no zero-point terms. A learned potential proposed the structures, r²SCAN+rVV10 converged them, and any other method is a single point on those. This sort of step hasn't been checked against measurements. Where 17 of our saddles' energies from the gas were set against experiments, mostly for small molecules on silicon and metals, r²SCAN+rVV10 was off by 0.38 eV on average (70% of their mean size), and too low in 16. On the same structures the error was 0.30 eV (55%) in rev-vdW-DF2, 0.28 eV (51%) in RPBE. RPBE has no dispersion term, so can put a state that dispersion binds, as it does a large adsorbed molecule, far too high. The methods' agreement is therefore also counted without it."}], "members": [{"member": "Cl", "r²SCAN+rVV10": -0.43, "HSE06-D3(BJ)": -0.64, "rev-vdW-DF2": -0.35, "RPBE": 0.5, "ωB97M-V on a cluster": -0.6}, {"member": "NMe₂", "note": "Its own record lists a doubt.", "r²SCAN+rVV10": -0.65, "HSE06-D3(BJ)": -0.82, "rev-vdW-DF2": -0.58, "RPBE": 0.61, "ωB97M-V": -0.77}, {"member": "OiPr", "note": "Its own record lists a doubt.", "r²SCAN+rVV10": -0.78, "HSE06-D3(BJ)": -0.98, "rev-vdW-DF2": -0.72, "RPBE": 0.51, "ωB97M-V": -0.93}], "agreement": {"margin": 0.03, "all methods but RPBE and ωB97M-V on a cluster": {"on_each_member's_sign": {"agree": 3, "disagree": 0}, "on_each_pair's_order": {"agree": 3, "disagree": 0}}, "all methods": {"on_each_member's_sign": {"agree": 0, "disagree": 3}, "on_each_pair's_order": {"agree": 1, "disagree": 1, "too_close_to_tell": 1}}, "HSE06-D3(BJ) against r²SCAN+rVV10": {"on_each_member's_sign": {"agree": 3, "disagree": 0}, "on_each_pair's_order": {"agree": 3, "disagree": 0}, "mean_difference": -0.193, "mean_absolute_difference_as_percent_of_the_mean_size": 31.2, "mean_absolute_difference_in_changes_between_members_as_percent_of_their_mean_size": 11.4}, "rev-vdW-DF2 against r²SCAN+rVV10": {"on_each_member's_sign": {"agree": 3, "disagree": 0}, "on_each_pair's_order": {"agree": 3, "disagree": 0}, "mean_difference": 0.07, "mean_absolute_difference_as_percent_of_the_mean_size": 11.3, "mean_absolute_difference_in_changes_between_members_as_percent_of_their_mean_size": 5.7}, "ωB97M-V against r²SCAN+rVV10": {"on_each_member's_sign": {"agree": 2, "disagree": 0}, "on_each_pair's_order": {"agree": 1, "disagree": 0}, "mean_difference": -0.135, "mean_absolute_difference_as_percent_of_the_mean_size": 18.9, "mean_absolute_difference_in_changes_between_members_as_percent_of_their_mean_size": 23.1}, "RPBE against r²SCAN+rVV10": {"on_each_member's_sign": {"agree": 0, "disagree": 3}, "on_each_pair's_order": {"agree": 1, "disagree": 1, "too_close_to_tell": 1}, "mean_difference": 1.16, "mean_absolute_difference_as_percent_of_the_mean_size": 187.1, "mean_absolute_difference_in_changes_between_members_as_percent_of_their_mean_size": 102.9}}}, {"quantity": "the reaction energy, in eV", "methods_and_checks": [{"for": ["Cl"], "about": "Plane-wave PAW DFT on slabs in the DFT code, with no zero-point terms. A learned potential proposed the structures, r²SCAN+rVV10 converged them, and any other method is a single point on those. This sort of step hasn't been checked against measurements. Where 17 of our saddles' energies from the gas were set against experiments, mostly for small molecules on silicon and metals, r²SCAN+rVV10 was off by 0.38 eV on average (70% of their mean size), and too low in 16. On the same structures the error was 0.30 eV (55%) in rev-vdW-DF2, 0.28 eV (51%) in RPBE. RPBE has no dispersion term, so can put a state that dispersion binds, as it does a large adsorbed molecule, far too high. The methods' agreement is therefore also counted without it. A value “on a cluster” is a hybrid's on the slab, corrected to the named method on a cluster that is cut from it, and so isn't independent of that hybrid's."}, {"for": ["NMe₂", "OiPr"], "about": "Plane-wave PAW DFT on slabs in the DFT code, with no zero-point terms. A learned potential proposed the structures, r²SCAN+rVV10 converged them, and any other method is a single point on those. This sort of step hasn't been checked against measurements. Where 17 of our saddles' energies from the gas were set against experiments, mostly for small molecules on silicon and metals, r²SCAN+rVV10 was off by 0.38 eV on average (70% of their mean size), and too low in 16. On the same structures the error was 0.30 eV (55%) in rev-vdW-DF2, 0.28 eV (51%) in RPBE. RPBE has no dispersion term, so can put a state that dispersion binds, as it does a large adsorbed molecule, far too high. The methods' agreement is therefore also counted without it."}], "members": [{"member": "Cl", "r²SCAN+rVV10": 1.17, "HSE06-D3(BJ)": 1.0, "rev-vdW-DF2": 1.09, "RPBE": 1.12, "ωB97M-V on a cluster": 0.89}, {"member": "NMe₂", "note": "Its own record lists a doubt.", "r²SCAN+rVV10": 0.85, "HSE06-D3(BJ)": 0.79, "rev-vdW-DF2": 0.84, "RPBE": 1.1, "ωB97M-V": 0.73}, {"member": "OiPr", "note": "Its own record lists a doubt. In RPBE another of its products lies lower.", "r²SCAN+rVV10": 1.24, "HSE06-D3(BJ)": 1.13, "rev-vdW-DF2": 1.15, "RPBE": 1.35, "ωB97M-V": 1.09}], "agreement": {"margin": 0.03, "all methods but RPBE and ωB97M-V on a cluster": {"on_each_member's_sign": {"agree": 3, "disagree": 0}, "on_each_pair's_order": {"agree": 3, "disagree": 0}}, "all methods": {"on_each_member's_sign": {"agree": 3, "disagree": 0}, "on_each_pair's_order": {"agree": 2, "disagree": 0, "too_close_to_tell": 1}}, "HSE06-D3(BJ) against r²SCAN+rVV10": {"on_each_member's_sign": {"agree": 3, "disagree": 0}, "on_each_pair's_order": {"agree": 3, "disagree": 0}, "mean_difference": -0.113, "mean_absolute_difference_as_percent_of_the_mean_size": 10.4, "mean_absolute_difference_in_changes_between_members_as_percent_of_their_mean_size": 28.2}, "rev-vdW-DF2 against r²SCAN+rVV10": {"on_each_member's_sign": {"agree": 3, "disagree": 0}, "on_each_pair's_order": {"agree": 3, "disagree": 0}, "mean_difference": -0.06, "mean_absolute_difference_as_percent_of_the_mean_size": 5.5, "mean_absolute_difference_in_changes_between_members_as_percent_of_their_mean_size": 20.5}, "ωB97M-V against r²SCAN+rVV10": {"on_each_member's_sign": {"agree": 2, "disagree": 0}, "on_each_pair's_order": {"agree": 1, "disagree": 0}, "mean_difference": -0.135, "mean_absolute_difference_as_percent_of_the_mean_size": 12.9, "mean_absolute_difference_in_changes_between_members_as_percent_of_their_mean_size": 7.7}, "RPBE against r²SCAN+rVV10": {"on_each_member's_sign": {"agree": 3, "disagree": 0}, "on_each_pair's_order": {"agree": 2, "disagree": 0, "too_close_to_tell": 1}, "mean_difference": 0.103, "mean_absolute_difference_as_percent_of_the_mean_size": 12.6, "mean_absolute_difference_in_changes_between_members_as_percent_of_their_mean_size": 76.9}}}]}